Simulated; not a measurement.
{"formula": "CaBi2O4", "space_group": "Fdd2", "property": "relaxed structure and formation energy", "method": {"name": "r²SCAN", "program": "dft", "known_error": "On oxides and halides in our tests, it missed measured formation enthalpies by 0.07 eV per atom and volumes by 1% on average. Its competing phases and elements may have used any of our builds. Put on one zero, their energies agreed within 0.13 meV per atom in nine of ten, but about one magnetic run in fifty ended in another state."}, "notes": ["A learned potential took the relaxation's first steps, and DFT finished it. No distortion of lower symmetry was looked for, except any that an order of spins or orbitals brings, so the crystal may be unstable against one.", "The values with spin–orbit coupling rest on a further run, with no atom moved. All the others leave it out. In our tests on four compounds of Pb, formation energies lay 0.12 eV per atom below measured enthalpies on average without the coupling, and 0.03 below with it.", "The hull is built from a list of measured and predicted phases of these elements, in the same method. Most of those were relaxed by a learned potential and then loosely by DFT, which in a few left the potential's cell as it was.", "Without spin–orbit coupling, which lowers free atoms of Tl, Pb, Bi and Po, the cohesive energy is too high.", "A label such as O1 counts that element's sites, in the structure's order.", "The formation energy is relative to fcc Ca, rhombohedral Bi and O₂ molecules.", "The gap in r²SCAN is typically 20 to 30% too narrow, by our tests.", "With spin–orbit coupling a gap in r²SCAN is usually too narrow, so it needn't be nearer the real one than the gap without."], "caution": "Some of these results are doubtful; see the notes after them.", "structure": {"cell": {"a": 11.526, "b": 12.029, "c": 6.681}, "sites": [["Ca", "8a", 0, 0, 0], ["Bi", "16b", 0.0487, 0.2417, 0.7488], ["O", "16b", 0.1299, 0.1657, 0.4911], ["O", "16b", 0.1167, 0.4059, 0.2422]], "relaxed_in": "r²SCAN", "before_relaxation": {"source": "a calculated one from the Alexandria database", "space_group": "Fdd2", "cell": {"a": 11.475, "b": 12.027, "c": 6.828}, "sites": [["Ca", "8a", 0, 0, 0], ["Bi", "16b", 0.0449, 0.2476, 0.7557], ["O", "16b", 0.1218, 0.1676, 0.4864], ["O", "16b", 0.1222, 0.4084, 0.2548]]}}, "values": {"formation_energy_eV_per_atom": -1.74, "energy_above_hull_meV_per_atom": 135, "cohesive_energy_eV_per_atom": 4.31, "band_gap_eV": 1.76, "gap_is_direct": false, "least_direct_gap_eV": 1.84, "density_g_per_cm3": 7.49, "volume_Å3_per_atom": 16.54, "magnetic_order": "none", "formation_energy_with_spin_orbit_eV_per_atom": -1.62, "band_gap_with_spin_orbit_eV": 1.11, "least_direct_gap_with_spin_orbit_eV": 1.39, "dimensions_of_bonding": 3, "is_polar": true, "nearest_neighbours_Å": {"Bi–O": 2.16, "Ca–O": 2.35}, "neighbours": {"Ca": "6 O (2 at 2.35, 2 at 2.42 and 2 at 2.46 Å) [CaO₆ octahedron]", "Bi": "6 O (3 at 2.16 to 2.25 and 3 at 2.61 to 2.98 Å)", "O1": "3 Bi (1 at 2.16, 1 at 2.25 and 1 at 2.85 Å) and 1 Ca at 2.35 Å", "O2": "3 Bi (1 at 2.16, 1 at 2.61 and 1 at 2.98 Å) and 2 Ca at 2.42 and 2.46 Å"}, "shortest_distances_of_other_pairs_Å": {"Ca–Bi": 3.4, "Bi–Bi": 3.53}, "lowest_mixture_of_other_formulas": [{"formula": "Ca4Bi6O13", "space_group": "Amm2", "share_of_atoms": 0.821, "formation_energy_eV_per_atom": -1.988, "structure_is_from": "the Materials Project"}, {"formula": "Bi2O3", "space_group": "P2_1/c", "share_of_atoms": 0.179, "formation_energy_eV_per_atom": -1.284, "structure_is_from": "the Materials Project"}], "energy_above_that_mixture_meV_per_atom": 122}, "notes_on_the_results": {"notes": ["Through its 6 O, Ca shares faces with 2 Bi, edges with 4 Bi, and corners with 4 Ca (Ca–O–Ca 133°) and 4 Bi. Through its 6 O, Bi shares a face with 1 Ca, edges with 2 Ca and 2 Bi, and corners with 2 Ca and 8 Bi (Bi–O–Bi 122 to 142°).", "The crystal lies 135 meV per atom above another structure of this formula, one from the Materials Project in space group C2/c. That structure has a formation energy of −1.875 eV per atom and 17.6 Å³ per atom, and is listed with 56 atoms in its primitive cell. On its own mesh of k-points, that structure's gap is 3.0 eV in r²SCAN. The Materials Project or the COD lists a sample in that space group.", "No moments survive from a start with parallel spins.", "The band gap is indirect, from a point near k = (0, 0, 0.32) to Γ. At their nearest, the two edges' k-points lie 0.30 Å⁻¹ apart. The least direct gap lies at Γ. Here k is in the reciprocal axes of the conventional cell."]}, "run_times": {"relaxation_and_ground_state": ["The learned potential PET-MAD, first guess at the structure, which DFT may not use (14 atoms): 20 s on 4 vCPUs (AMD EPYC).", "r²SCAN single point, 3 runs (14 atoms): from 11 s (3×3×3 k-mesh) to 42 s (180 k-points) on 4 vCPUs (Intel Xeon), summing to 84 s.", "r²SCAN relaxation (14 atoms, 45 k-points, 9 steps): 42 s on 4 vCPUs (Intel Xeon).", "r²SCAN single point with band energies, 2 runs (14 atoms, 45 k-points): 12 s (bands at 24 k-points) and 29 s (bands at 60 k-points) on 4 vCPUs (AMD EPYC).", "r²SCAN+SOC single point with band energies, 2 runs (14 atoms, 3×3×3 k-mesh): 7 s (with a search for the band edges over many further k-points) and 14 s (bands at 10 k-points) on 16 vCPUs.", "Together these used 18 vCPU-minutes."]}}